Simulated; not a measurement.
{"formula": "CdSe", "space_group": "P6_3mc", "property": "relaxed structure and ground state", "method": {"name": "BLYP", "program": "dft", "in_general": "The crystal is relaxed with density functional theory in a plane-wave PAW code, using BLYP, a GGA functional, with spin. DFT starts from a learned potential's guess (PET-MAD or PET-OMat) where that lies near the starting structure, and from the starting structure too where the guess goes far. A few collinear magnetic orders are tried wherever a moment survives, and the relaxation keeps the starting symmetry unless such an order lowers it. All this is at 0 K, for perfectly ordered crystals, without zero-point energy, spin–orbit coupling, a Hubbard U or long-range dispersion forces."}, "values": {"volume_Å3_per_atom": 31.54, "density_g_per_cm3": 5.04, "formation_energy_eV_per_atom": -0.683, "band_gap_eV": 0.32, "least_direct_gap_eV": 0.32, "magnetic_order": "none"}, "structure": {"cell": {"a": 4.466, "c": 7.306}, "sites": [["Cd", "2b", "1/3", "2/3", 0], ["Se", "2b", "1/3", "2/3", 0.3753]], "relaxed_in": "BLYP", "starting_structure": "a measured one from the Crystallography Open Database", "before_relaxation": {"space_group": "P6_3mc", "cell": {"a": 4.299, "c": 7.01}, "sites": [["Cd", "2b", "1/3", "2/3", 0], ["Se", "2b", "1/3", "2/3", 0.3768]]}}, "measured": ["Measured at an unlisted temperature: a = 4.299 Å and c = 7.010 Å (Freeman et al., Acta Crystallographica A, 1977; COD 9016056). The relaxed volume is 12.5% larger. In the measured cell, the relaxed fractional coordinates put every atom within 0.01 Å of its measured place."], "notes_on_the_results": {"notes": ["Relaxed CdSe: space group P6_3mc, 4 atoms in the primitive cell, 31.54 Å³ per atom, 5.04 g/cm³", "Neighbours: Cd has 4 Se (3 at 2.73 and 1 at 2.74 Å) [CdSe₄ tetrahedron]. Se has 4 Cd (3 at 2.73 and 1 at 2.74 Å).", "Formation energy: −0.683 eV per atom, from hcp Cd (space group P6_3/mmc) and trigonal Se (space group P3_121).", "Magnetism: no moments survive from a start with parallel spins.", "Band gap (BLYP): 0.32 eV, direct, at Γ."]}, "run_times": {"this_calculation": ["BLYP single point, 5 runs (4 atoms): from 2 s (144 k-points, light settings) to 5 s (108 k-points, spin-polarised) on 4 vCPUs (Intel Xeon), summing to 18 s.", "BLYP relaxation (4 atoms, 196 k-points, 5 steps): 35 s on 4 vCPUs (Intel Xeon).", "BLYP single point with band energies, 2 runs (4 atoms, 245 k-points): 3 s (bands at 3 k-points) and 18 s (bands at 95 k-points) on 4 vCPUs (Intel Xeon).", "Together these used 4.9 vCPU-minutes."]}}